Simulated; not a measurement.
{"material": "amorphous La₀.₈Hf₀.₂O₁.₆ on Si", "family": "amorphous insulators on silicon, germanium and other cubic channels", "design": {"channel": "Si", "host": "La", "guest": "Hf", "share": 0.2, "nitrogen": 0}, "what": "one cell of amorphous La₀.₈Hf₀.₂O₁.₆", "formula": "Hf7La28O56", "method": "Quenched from the melt with the learned potential PET-MAD, which also gave the vibrations, and relaxed with its cell in r²SCAN (our DFT code). The gap with vibrations is from one snapshot, so its difference from the gap at rest is noisy. A gap is at Γ. It passes over one filled level for every 20 anions, and up to as many empty ones that are spread over fewer than ten atoms. The optical permittivity is from r²SCAN in VASP.", "check_against_measurements": {"summary": "This method failed its check, against internal photoemission from one group on 12 channels and photoemission from seven groups on silicon. Between channels, a change in the insulator's conduction edge over the channel's valence edge was 0.68 eV off (root mean square), where 0.5 was allowed and predicting no change gives 0.70. A change of insulator was 0.69 eV off for electrons, against 0.64, and 0.87 for holes, against 0.92. Without silica, both were about twice as far off as predicting no change. Against internal photoemission, the conduction edges of insulators other than silica lay 0.5 eV too low on silicon, on average, and 0.5 eV too high on germanium. Barriers for holes were 0.7 eV too high on average, and Al₂O₃'s and HfO₂'s on silicon 0.9 to 2.3 eV too high. Nine of the alloy channels weren't compared, SiGe among them. The channel's gap, which the barrier for electrons subtracts, is unchecked, as are the density, the permittivity and the bonds.", "properties": {}}, "caveats": ["By our own rule, a cell is partly crystallised if its cations' strongest Bragg peak is over half a perfect crystal's. Glassy ones have 0.15 to 0.4 of it, and some lie between.", "The hybrid's gaps of these glasses can miss those of real films by about 2 eV either way. Silica's is 9.9 eV against a measured 8.9 (Afanas'ev and Stesmans, 2000)."], "quench_ps": 13.8, "partly_crystallised": false, "density_g_cm3": 6.677, "optical_permittivity_zz": 4.206, "gap_ev": {"r2scan": 4.0, "hse06": 5.006, "dielectric_dependent_pbe0": 5.642, "dielectric_dependent_pbe0_with_vibrations": 5.528}, "cations": {"Hf": {"anions_around": 5.571, "median_bond_angstrom": 2.07}, "La": {"anions_around": 6.571, "median_bond_angstrom": 2.476}}, "largest_force_left_ev_angstrom": 0.02, "structure_from_learned_potential": {"lattice_angstrom": [[11.411, 0.0, 0.0], [0.0, 11.411, 0.0], [0.0, 0.0, 11.411]], "sites_fractional": [["La", 0.2772, 0.6793, 0.4494], ["La", 0.0897, 0.2192, 0.8826], ["O", 0.5382, 0.3815, 0.7096], ["O", 0.4429, 0.7903, 0.349], ["La", 0.607, 0.64, 0.9915], ["O", 0.842, 0.575, 0.7378], ["La", 0.8827, 0.1855, 0.1108], ["O", 0.2119, 0.0567, 0.4825], ["La", 0.8325, 0.8499, 0.0823], ["La", 0.0722, 0.7689, 0.742], ["O", 0.7658, 0.3318, 0.6411], ["O", 0.541, 0.211, 0.8975], ["La", 0.8443, 0.3532, 0.4526], ["La", 0.3795, 0.2671, 0.7733], ["O", 0.4747, 0.4749, 0.9899], ["O", 0.9906, 0.6038, 0.2326], ["O", 0.5124, 0.0539, 0.0984], ["Hf", 0.8884, 0.9971, 0.8037], ["O", 0.7808, 0.8136, 0.278], ["O", 0.1578, 0.798, 0.3389], ["La", 0.75, 0.7701, 0.6895], ["O", 0.586, 0.6938, 0.8005], ["O", 0.0727, 0.9956, 0.8444], ["O", 0.0959, 0.1151, 0.0807], ["O", 0.2968, 0.8266, 0.6213], ["O", 0.6116, 0.5867, 0.2088], ["O", 0.6327, 0.5642, 0.5949], ["O", 0.3738, 0.5992, 0.6816], ["O", 0.3773, 0.6739, 0.088], ["O", 0.2397, 0.2742, 0.2632], ["Hf", 0.7916, 0.9648, 0.3846], ["La", 0.4258, 0.5011, 0.2147], ["La", 0.1386, 0.9947, 0.2931], ["La", 0.4321, 0.9509, 0.4717], ["O", 0.6247, 0.8396, 0.0316], ["Hf", 0.7045, 0.4645, 0.7268], ["O", 0.5485, 0.8059, 0.5827], ["O", 0.2394, 0.556, 0.2843], ["O", 0.7021, 0.4456, 0.907], ["La", 0.1664, 0.7092, 0.1484], ["O", 0.9331, 0.1582, 0.7497], ["La", 0.3268, 0.2283, 0.4425], ["La", 0.2698, 0.0081, 0.7212], ["O", 0.2757, 0.0853, 0.9163], ["O", 0.2719, 0.9385, 0.1306], ["O", 0.7752, 0.0528, 0.2302], ["O", 0.4778, 0.3035, 0.1477], ["O", 0.0945, 0.6359, 0.5455], ["La", 0.3319, 0.1608, 0.1074], ["Hf", 0.1526, 0.9524, 0.9948], ["O", 0.8046, 0.5551, 0.3927], ["O", 0.8184, 0.1366, 0.4776], ["O", 0.4355, 0.9072, 0.8104], ["O", 0.4325, 0.1111, 0.6299], ["O", 0.9695, 0.3511, 0.0073], ["O", 0.4, 0.0776, 0.3104], ["O", 0.2536, 0.3535, 0.9022], ["Hf", 0.4687, 0.4869, 0.5844], ["O", 0.8171, 0.0342, 0.9665], ["O", 0.7871, 0.8086, 0.4982], ["Hf", 0.4486, 0.7648, 0.7124], ["La", 0.5921, 0.0069, 0.9121], ["La", 0.6456, 0.1595, 0.5983], ["La", 0.4576, 0.8613, 0.1589], ["O", 0.5453, 0.2698, 0.4456], ["O", 0.1342, 0.541, 0.0399], ["O", 0.8951, 0.8135, 0.8493], ["O", 0.8114, 0.6423, 0.0389], ["O", 0.9191, 0.3335, 0.261], ["La", 0.9421, 0.5338, 0.9217], ["O", 0.7116, 0.3036, 0.1226], ["La", 0.2847, 0.5558, 0.9137], ["O", 0.0285, 0.3251, 0.5111], ["La", 0.6341, 0.6839, 0.4047], ["O", 0.9688, 0.96, 0.3903], ["O", 0.1848, 0.2043, 0.7], ["O", 0.1884, 0.7921, 0.917], ["O", 0.0384, 0.8782, 0.1111], ["La", 0.594, 0.1636, 0.2668], ["La", 0.014, 0.1104, 0.5647], ["La", 0.8045, 0.5076, 0.1956], ["La", 0.1007, 0.4127, 0.203], ["O", 0.4547, 0.5511, 0.4226], ["Hf", 0.5865, 0.3386, 0.003], ["O", 0.1046, 0.5631, 0.7939], ["O", 0.7209, 0.9857, 0.7369], ["O", 0.3207, 0.3853, 0.5842], ["O", 0.9666, 0.9224, 0.6505], ["La", 0.9567, 0.7191, 0.3997], ["O", 0.6221, 0.0143, 0.4314], ["La", 0.1284, 0.4491, 0.627]]}, "structure_after_r2scan": {"lattice_angstrom": [[11.495, 0.069, 0.046], [0.069, 11.192, -0.137], [0.046, -0.137, 11.668]], "sites_fractional": [["La", 0.2829, 0.6804, 0.4509], ["La", 0.0975, 0.2257, 0.8783], ["O", 0.5518, 0.3642, 0.6827], ["O", 0.4424, 0.7986, 0.3536], ["La", 0.5973, 0.6428, 0.9837], ["O", 0.828, 0.5903, 0.7291], ["La", 0.8805, 0.1908, 0.1078], ["O", 0.1946, 0.0463, 0.4739], ["La", 0.8254, 0.8481, 0.0886], ["La", 0.065, 0.7677, 0.754], ["O", 0.7806, 0.3476, 0.648], ["O", 0.5373, 0.2126, 0.8967], ["La", 0.8687, 0.3605, 0.4662], ["La", 0.3891, 0.2777, 0.7576], ["O", 0.464, 0.4722, 0.9715], ["O", 0.9911, 0.609, 0.2166], ["O", 0.5129, 0.0575, 0.1065], ["Hf", 0.886, 0.9959, 0.8215], ["O", 0.7481, 0.8263, 0.2752], ["O", 0.158, 0.7925, 0.3343], ["La", 0.7495, 0.7834, 0.6788], ["O", 0.5899, 0.6528, 0.7792], ["O", 0.0802, 0.9806, 0.84], ["O", 0.0775, 0.1174, 0.0586], ["O", 0.3218, 0.8375, 0.6106], ["O", 0.6063, 0.5808, 0.1946], ["O", 0.6306, 0.5505, 0.567], ["O", 0.3329, 0.6096, 0.7007], ["O", 0.3877, 0.688, 0.0877], ["O", 0.1964, 0.2304, 0.2596], ["Hf", 0.7892, 0.9684, 0.3854], ["La", 0.411, 0.5119, 0.199], ["La", 0.1218, 0.993, 0.2894], ["La", 0.443, 0.9653, 0.4803], ["O", 0.6222, 0.8416, 0.0304], ["Hf", 0.6878, 0.4831, 0.7204], ["O", 0.5579, 0.7983, 0.5794], ["O", 0.2299, 0.5437, 0.3059], ["O", 0.694, 0.4466, 0.8974], ["La", 0.1603, 0.7036, 0.1512], ["O", 0.938, 0.1577, 0.7696], ["La", 0.265, 0.2296, 0.4434], ["La", 0.2871, 0.9979, 0.7397], ["O", 0.2766, 0.087, 0.9275], ["O", 0.2681, 0.9472, 0.1341], ["O", 0.7827, 0.0669, 0.2418], ["O", 0.4724, 0.3127, 0.1446], ["O", 0.0939, 0.6481, 0.5558], ["La", 0.3333, 0.159, 0.117], ["Hf", 0.1484, 0.9533, 0.9995], ["O", 0.8152, 0.5575, 0.3883], ["O", 0.8359, 0.1395, 0.4952], ["O", 0.4458, 0.8703, 0.8208], ["O", 0.4494, 0.1011, 0.6496], ["O", 0.97, 0.3625, 0.0125], ["O", 0.4091, 0.1088, 0.329], ["O", 0.2308, 0.3836, 0.8267], ["Hf", 0.5091, 0.4307, 0.5214], ["O", 0.8057, 0.0334, 0.9756], ["O", 0.7887, 0.8081, 0.4907], ["Hf", 0.452, 0.7423, 0.7017], ["La", 0.5867, 0.0056, 0.916], ["La", 0.6716, 0.167, 0.6173], ["La", 0.4603, 0.864, 0.1676], ["O", 0.5982, 0.305, 0.4403], ["O", 0.2069, 0.5028, 0.0743], ["O", 0.8913, 0.8153, 0.865], ["O", 0.7991, 0.6417, 0.0372], ["O", 0.9087, 0.334, 0.2673], ["La", 0.9085, 0.5289, 0.908], ["O", 0.7071, 0.3069, 0.1141], ["La", 0.2827, 0.5729, 0.9085], ["O", 0.0655, 0.326, 0.5112], ["La", 0.6316, 0.6864, 0.3995], ["O", 0.9634, 0.9444, 0.3958], ["O", 0.1947, 0.1775, 0.6958], ["O", 0.1816, 0.7806, 0.9372], ["O", 0.0348, 0.8822, 0.1159], ["La", 0.5967, 0.1772, 0.2698], ["La", 0.0158, 0.0906, 0.5817], ["La", 0.7997, 0.506, 0.1957], ["La", 0.0958, 0.4094, 0.2106], ["O", 0.4557, 0.5473, 0.4056], ["Hf", 0.5817, 0.3422, 0.9996], ["O", 0.0797, 0.5728, 0.8097], ["O", 0.7217, 0.9961, 0.7497], ["O", 0.3431, 0.3793, 0.5675], ["O", 0.9416, 0.9131, 0.6625], ["La", 0.9633, 0.7155, 0.4075], ["O", 0.6309, 0.0337, 0.4427], ["La", 0.1562, 0.4657, 0.6446]]}, "run_times": ["r²SCAN and HSE06 on the channel's crystal in our DFT code (8 atoms): 26 s on 16 vCPUs (Intel Xeon).", "melt, quench and vibrations of the glass with PET-MAD, 6 runs (91 atoms): 1,328 to 1,493 s each on 4 vCPUs (AMD EPYC).", "r²SCAN relaxation of the glass in our DFT code, 6 runs (91 atoms): 168 to 348 s each on 16 vCPUs (AMD EPYC, Intel Xeon).", "levels of the glass in our DFT code, once with HSE06 and twice with dielectric-dependent PBE0, 6 runs (91 atoms): 283 to 843 s each on 16 vCPUs (AMD EPYC, Intel Xeon).", "melt and quench of the insulator on the channel with PET-MAD, 10 runs (208 atoms): 910 to 2,336 s each on 16 vCPUs (AMD EPYC).", "r²SCAN relaxation of the stack in our DFT code, 10 runs (208 atoms): 133 to 487 s each on 16 vCPUs (AMD EPYC, Intel Xeon)."]}